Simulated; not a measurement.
{"formula": "Dy3WO6(BO3)", "space_group": "P6_3", "property": "band gap", "method": {"name": "HSE06, without phonons or spin–orbit coupling, but for the values that name the coupling", "program": "our DFT code"}, "notes": ["HSE06's band edges were sought on its k-mesh, at points where the ground state's bands lie at or near their edges, and where its own levels pointed to a narrower gap. So a place that symmetry doesn't fix is usually taken from those bands, and is only rough.", "Real 4f levels can lie within the gap, and absorb light below it.", "Coordinates of k are in the reciprocal axes of the conventional cell.", "The remaining notes are on the crystal's structure and ground state.", "Dy is calculated as trivalent, with its 4f electrons held in the core, so their moment and levels are left out. Its PAW file is pslibrary's, regenerated with an added f projector that was set by agreement with VASP.", "The ground state's values with spin–orbit coupling are our DFT code's without it, plus the changes that VASP finds in r²SCAN, since our DFT code can't add it with our PAW files that hold 4f electrons in the core."], "values": {"band_gap_eV": 4.88, "gap_type": "indirect", "valence_top_at": "M", "conduction_bottom_at": "Γ", "least_direct_gap_eV": 4.95, "least_direct_gap_at": "near k = (0, 0, 0.04)", "band_gap_with_spin_orbit_eV": 4.83, "least_direct_gap_with_spin_orbit_eV": 4.87}, "structure": {"cell": {"a": 8.443, "c": 5.335}, "sites": [["Dy", "6c", 0.083, 0.358, 0], ["W", "2b", "1/3", "2/3", 0.458], ["B", "2a", 0, 0, 0.3348], ["O", "6c", 0.0543, 0.182, 0.3444], ["O", "6c", 0.1328, 0.6183, 0.2234], ["O", "6c", 0.1974, 0.7321, 0.6661]], "relaxed_in": "r²SCAN", "starting_structure": "a calculated one from the Materials Project"}, "ground_state": {"method": "r²SCAN", "program": "our DFT code", "energy_above_hull_meV_per_atom": 9, "band_gap_eV": 3.8, "band_gap_with_spin_orbit_eV": 3.75, "magnetic_order_without_4f_moments": "none"}, "notes_on_the_results": {"notes": ["The gap with spin–orbit coupling is HSE06's, less the 0.05 eV that the coupling takes from the gap in VASP's r²SCAN on this structure. That is only an estimate. The least direct gap with it is estimated in the same way. The coupling can't be added in our DFT code, since our PAW files with 4f electrons in the core are only scalar-relativistic."], "on_the_method": {"known_error": "In our tests on 35 oxides of early transition metals to which it gave over 4 eV, HSE06's gap was always wider than the measured one, mostly an edge of absorption, by 1.0 eV on average."}}, "run_times": {"this_property": ["Our DFT code, HSE06 single point with band energies (28 atoms, 36 k-points, bands at 3 k-points): 2.5 min on 16 vCPUs (AMD EPYC)."]}}